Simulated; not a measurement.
{"formula": "La2O2S", "space_group": "P-3m1", "property": "the gap in a hybrid whose share of exact exchange follows the crystal's screening", "method": {"name": "a dielectric-dependent hybrid, starting from the crystal as relaxed in r²SCAN", "program": "dft", "run_in": "DD-r²SCANH with spin–orbit coupling", "in_general": "DD-r²SCANH is r²SCAN with a share 1/ε∞ of exact exchange at every range. Elements beyond Ni bring spin–orbit coupling, except beside some lanthanides. Zero-point motion, narrowing wide gaps by up to 1 eV, is omitted. Allowing for both, over 39 solids (Riemelmoser et al., 2026, Nat. Commun. 17, 8323) its mean error was 0.1 eV for gaps under 4.5 eV and 0.4 above. HSE06 rivals it only below 2 eV. The DFT code gives the permittivity and the levels, and our own scripts find the band edges among them.", "caveats": ["This hybrid has no fitted number, but its authors chose r²SCAN as its base by agreement with measured band gaps, and this crystal may have been among those compared."]}, "notes": ["The DFT code calculated the crystal as relaxed in r²SCAN, with no atom moved, in the dielectric-dependent hybrid DD-r²SCANH, which here is r²SCAN with 20.5% exact exchange at every range."], "structure": {"cell": {"a": 4.059, "c": 6.963}, "sites": [["La", "2d", "1/3", "2/3", 0.2807], ["O", "2d", "1/3", "2/3", 0.6277], ["S", "1a", 0, 0, 0]], "relaxed_in": "r²SCAN", "starting_structure": "a measured one from the Crystallography Open Database"}, "values": {"band_gap_by_DD-r²SCANH_in_eV": 4.67, "excess_of_the_least_direct_gap_over_the_band_gap_by_DD-r²SCANH_in_eV": 0.32, "electronic_permittivity_by_r²SCAN": 4.87}, "notes_on_the_results": {"notes": ["That share is the inverse of the electronic permittivity, which by perturbation theory in r²SCAN is 4.87, the mean of the principal values 4.84, 4.84 and 4.91.", "Band gap in DD-r²SCANH, with spin–orbit coupling: 4.67 eV, indirect, from A to K. The least direct gap is 4.99 eV, at Γ. Without the coupling the band gap is 4.72 eV."]}, "run_times": {"this_calculation": ["r²SCAN DFPT permittivity and Born charges with their ground state (5 atoms, 144 k-points, 144-point k-mesh for the density and further k-points of its own for the field's response): 10 s on 4 vCPUs (AMD EPYC).", "r²SCAN-based global hybrid single point with band energies (5 atoms, 75 k-points, bands at 5 k-points): 34 s on 16 vCPUs (Intel Xeon).", "r²SCAN+SOC single point with band energies (5 atoms, 75 k-points, with a search for the band edges over many further k-points): 7 s on 16 vCPUs (Intel Xeon).", "r²SCAN-based global hybrid+SOC single point with band energies (5 atoms, 75 k-points, bands at 2 k-points): 38 s on 16 vCPUs (AMD EPYC).", "Together these used 22 vCPU-minutes."]}}